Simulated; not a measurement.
{"subject": "Segregation of S to the coincidence interface of Cu(111) with O-terminated α-quartz SiO2(0001)", "series": ["Guests at the coincidence interface of Cu(111) with O-terminated α-quartz SiO2(0001), in which the guest changes", "S at the interfaces of Cu (fcc), in which the other material or the faces that meet changes"], "method": "Plane-wave PAW r²SCAN, at a cutoff of 540 eV, with no spin–orbit coupling, zero-point energy or entropy. The periodic cell has 138 sites and one guest for every 0.66 nm² of the interface, 8.8 Å from its images. Its size is fixed, and its second interface, whose atoms are held, is 14.3 Å away across the Cu. The learned potential PET-MAD proposed forms at the interface from 66 starts. r²SCAN relaxed 8 of those forms, mostly the likeliest to be lowest. The perfect crystal, in a cell of 108 sites, was searched likewise. The starts had the guest both on sites and in holes, and an atom that it replaces goes to the perfect crystal. A guest beside a vacancy wasn't tried, and a large one may lie lower there. Nor was it tried on the sites of the SiO2 or inside that, where it may lie lower. Relaxations ran to 0.015 eV/Å, looser than the program's default, on 6 k-points with a Gaussian smearing of 0.25 eV. Each energy is a single point on 36 k-points, at a smearing of 0.15 eV, with a search for lower electronic states, extrapolated to no smearing. In those the program solves a few k-points and interpolates to the rest, which isn't its default, and the search's trials take a coarser mesh. The other cells' meshes are about as dense. The other methods are such single points on r²SCAN's lowest structures, scaled to their own volume of Cu: PBEsol (510 eV, lengths × 0.9964) and RPBE (510 eV, lengths × 1.0269). Neighbours are an element's atoms up to 1.25 times as far as its nearest. A segregation energy is a form's energy less that of the guest's lowest form in the perfect crystal, so a negative one means that the interface binds it. Whether the guest would dissolve or precipitate isn't tested.", "known_errors": "In our tests on 6 cases at interfaces, twice the area moved the lowest segregation energy by 0.04 eV on average (8% of the mean size, and at most 0.11 eV), and the change in the work of separation by 0.07 eV on average (8% of the mean size, and at most 0.18 eV). Harder searches on other potentials found a form over 0.05 eV lower, in the bulk or at the interface, in none of 20 random cases, and on the faces in 4 of 20. None of those tests had a compound wire or SiO2. ", "lab_check": "Too few measurements could be compared to pass or fail our segregation energies at interfaces. Against the only one, a loosely measured enthalpy at Al's interface with Al₂O₃, r²SCAN bound the guest too weakly, by 57% of the measured size.", "clean_interface": {"method": "r²SCAN", "surface_cells_of_wire_and_partner": [4, 1], "angle_between_their_shortest_lattice_vectors_deg": 0.0, "wire_strain_percent": 0, "partner_principal_strains_percent": [2.8, 2.8], "wire_thickness_A": 14.3, "partner_thickness_A": 10.9, "wire_atoms_in_a_full_layer": 12, "wire_atoms_added_at_the_interface": 3, "wires_outer_layers": [{"atoms": 3, "spacing_from_the_partners_first_layer_A": 0.12}, {"atoms": 12, "spacing_from_the_partners_first_layer_A": 2.1}], "pairs_across_the_interface": {"Cu-O": {"shortest_A": 1.81, "within_2.38_A": {"pairs_per_nm2": 18.1, "mean_A": 1.93}}, "Cu-Si": {"shortest_A": 2.73, "within_2.92_A": {"pairs_per_nm2": 9.0, "mean_A": 2.76}}}, "work_of_separation_J_m2": 4.25, "parted_face": "The faces keep the interface's own arrangement or number of atoms, so they aren't both perfect.", "work_of_adhesion_against_a_perfect_face_J_m2": 3.77, "work_of_parting_one_layer_within_the_wire_J_m2": 3.17, "bonds_that_the_partners_bare_face_formed_A": {"O-O": [1.61, 1.61, 1.61]}, "found_by": "learned potentials' searches over translations and the number of the wire's atoms, with the lowest forms relaxed in r²SCAN. The orientation and termination were chosen, and the interface was kept sharp."}, "in_the_perfect_crystal": [{"form": "in place of Cu", "r²SCAN": {"site_without_the_guest": {"neighbours": "12 Cu at a mean 2.53 Å", "Voronoi_volume_A3": 11.4}, "guest_to_neighbours_A": {"Cu": [2.56, 2.56, 2.56, 2.56, 2.56, 2.56, 2.56, 2.56, 2.57, 2.57, 2.57, 2.57]}, "guest_Voronoi_volume_A3": 11.9, "largest_move_of_the_host_A": 0.04, "guest_Bader_charge_e": -0.75}}, {"form": "interstitial", "r²SCAN": {"nearest_site_of_the_clean_cell_A": 1.48, "guest_to_neighbours_A": {"Cu": [2.08, 2.13, 2.13, 2.14, 2.14, 2.24]}, "guest_Voronoi_volume_A3": 9.6, "largest_move_of_the_host_A": 0.59, "guest_Bader_charge_e": -0.79, "above_the_lowest_eV": 1.96}}], "at_the_interface": [{"form": "in place of Cu, 1.4 Å from the plane", "such_places_per_nm2": 4.52, "r²SCAN": {"site_without_the_guest": {"neighbours": "10 Cu at a mean 2.50 Å and 4 O at a mean 3.39 Å", "Voronoi_volume_A3": 12.9}, "guest_off_that_site_A": 0.34, "guest_to_neighbours_A": {"Cu": [2.26, 2.39, 2.4, 2.41, 2.47, 2.63, 2.66, 2.69, 2.82]}, "guest_Voronoi_volume_A3": 13.7, "largest_move_of_the_host_A": 0.1, "guest_Bader_charge_e": -0.77, "segregation_energy_eV": -1.21}}, {"form": "in place of Cu, 1.4 Å from the plane", "such_places_per_nm2": 4.52, "r²SCAN": {"site_without_the_guest": {"neighbours": "10 Cu at a mean 2.50 Å and 4 O at a mean 3.39 Å", "Voronoi_volume_A3": 12.8}, "guest_off_that_site_A": 0.35, "guest_to_neighbours_A": {"Cu": [2.26, 2.38, 2.42, 2.43, 2.44, 2.61, 2.64, 2.75, 2.76]}, "guest_Voronoi_volume_A3": 13.6, "largest_move_of_the_host_A": 0.13, "guest_Bader_charge_e": -0.76, "segregation_energy_eV": -1.16}}, {"form": "in place of Cu, 1.1 Å from the plane", "such_places_per_nm2": 4.52, "r²SCAN": {"site_without_the_guest": {"neighbours": "1 O at a mean 2.05 Å and 10 Cu at a mean 2.59 Å", "Voronoi_volume_A3": 11.9}, "guest_off_that_site_A": 0.45, "guest_to_neighbours_A": {"Cu": [2.33, 2.36, 2.38, 2.4, 2.49, 2.57, 2.61, 2.68, 2.74], "O": [3.01, 3.23, 3.32]}, "guest_Voronoi_volume_A3": 13.2, "largest_move_of_the_host_A": 0.62, "guest_Bader_charge_e": -0.71, "segregation_energy_eV": -0.78}}, {"form": "in place of Cu, 1.1 Å from the plane", "such_places_per_nm2": 4.52, "r²SCAN": {"site_without_the_guest": {"neighbours": "1 O at a mean 2.03 Å and 10 Cu at a mean 2.58 Å", "Voronoi_volume_A3": 11.7}, "guest_off_that_site_A": 0.4, "guest_to_neighbours_A": {"Cu": [2.38, 2.39, 2.4, 2.42, 2.45, 2.49, 2.62, 2.65, 2.71], "O": [3.04, 3.23, 3.29]}, "guest_Voronoi_volume_A3": 13.3, "largest_move_of_the_host_A": 0.7, "guest_Bader_charge_e": -0.71, "segregation_energy_eV": -0.77}}, {"form": "on a site of Cu, whose atom it has pushed into a hole, 1.1 Å from the plane", "such_places_per_nm2": 4.52, "r²SCAN": {"site_without_the_guest": {"neighbours": "1 O at a mean 2.03 Å and 10 Cu at a mean 2.58 Å", "Voronoi_volume_A3": 11.7}, "guest_off_that_site_A": 0.43, "guest_to_neighbours_A": {"Cu": [2.15, 2.32, 2.37, 2.39, 2.4, 2.5, 2.57, 2.62]}, "guest_Voronoi_volume_A3": 11.8, "largest_move_of_the_host_but_for_the_pushed_atom_A": 0.72, "guest_Bader_charge_e": -0.75, "segregation_energy_eV": -0.4}}, {"form": "on a site of Cu, whose atom it has pushed into a hole, 1.1 Å from the plane", "such_places_per_nm2": 4.52, "r²SCAN": {"site_without_the_guest": {"neighbours": "1 O at a mean 2.05 Å and 10 Cu at a mean 2.59 Å", "Voronoi_volume_A3": 11.9}, "guest_off_that_site_A": 0.4, "guest_to_neighbours_A": {"Cu": [2.14, 2.37, 2.39, 2.44, 2.45, 2.45, 2.54, 2.61, 2.63]}, "guest_Voronoi_volume_A3": 11.7, "largest_move_of_the_host_but_for_the_pushed_atom_A": 0.8, "guest_Bader_charge_e": -0.76, "segregation_energy_eV": -0.39}}, {"form": "in place of Cu, 0.7 Å from the plane, towards the SiO2 (the roomiest site)", "such_places_per_nm2": 4.52, "r²SCAN": {"site_without_the_guest": {"neighbours": "2 O at a mean 1.81 Å and 4 Cu at a mean 2.66 Å", "Voronoi_volume_A3": 13.3}, "guest_to_neighbours_A": {"O": [1.74], "Cu": [2.21, 2.21, 2.71]}, "guest_Voronoi_volume_A3": 13.9, "largest_move_of_the_host_A": 0.37, "guest_Bader_charge_e": 0.19, "segregation_energy_eV": 0.16}}, {"form": "in place of Cu, 3.3 Å from the plane (the tightest site)", "such_places_per_nm2": 4.52, "r²SCAN": {"site_without_the_guest": {"neighbours": "12 Cu at a mean 2.52 Å", "Voronoi_volume_A3": 11.2}, "guest_off_that_site_A": 0.58, "guest_to_neighbours_A": {"Cu": [2.25, 2.28, 2.28, 2.32, 2.32, 2.59, 2.6]}, "guest_Voronoi_volume_A3": 11.8, "largest_move_of_the_host_A": 0.22, "guest_Bader_charge_e": -0.7, "segregation_energy_eV": 0.19}}], "lowest_form": {"segregation_energy_eV": {"r²SCAN": -1.21, "PBEsol": -1.09, "RPBE": -0.99}, "agreement": "The methods agree on the sign. In r²SCAN, PBEsol and RPBE the interface binds the guest. They span 0.22 eV, or 18% of the largest."}, "cohesion": {"method": "The cell is parted between its two materials by 13 Å of vacuum, with a dipole correction, and relaxed. The change in the work of separation is the guest's energy on the faces less that in its lowest form at the interface (Rice and Wang's measure), so a positive one strengthens it and a negative one embrittles it. This is ideal brittle parting, with no plasticity, and it matters only as far as the guest gathers there. r²SCAN relaxed 9 of the potential's forms on the faces. Some places that would also draw an added Cu atom out of the perfect crystal aren't counted for an added guest. The two materials stay joined at the cell's second interface.", "lab_check": "This sort missed its lab check, of the sign of a guest's effect on adhesion. With the guest in the lowest form that counted on either face, r²SCAN (in some cases r²SCAN+rVV10) had the right sign in 12 of 13 cases where it lowers a measured adhesion, and in 6 of 11 where it raises one (3 of 11 before we found values on oxides' faces unsound, and stopped counting them). With the guest kept on the wire's face those were 9 of 13 and 9 of 11. Most of the measurements are loose, and a bare face can be far more reactive than a real one.", "doubts": ["The bare oxygen-rich face is far more reactive than a real one, and the lowest way of pairing its oxygens wasn't searched for.", "Some of these results are doubtful; see the notes after them."], "with_the_guest_on_the_face_of_the_wire": {"form": "added, 1.6 Å beyond the outermost plane of the face of Cu, which is only of adatoms", "r²SCAN": {"guest_to_neighbours_A": {"Cu": [2.18, 2.18, 2.18]}, "largest_move_of_the_host_A": 0.12, "guest_Bader_charge_e": -0.68, "change_in_work_function_eV": 1.13, "segregation_energy_eV": -2.8}, "change_in_work_of_separation_eV_per_guest": {"r²SCAN": -1.59, "PBEsol": -1.44, "RPBE": -1.58}, "at_this_coverage": {"r²SCAN": {"J_m2": -0.38, "percent_of_the_clean_work": -9.0}}, "agreement": "The methods agree on the sign. In r²SCAN, PBEsol and RPBE it lowers the work of this parting, which may not be the easiest. They span 0.15 eV, or 9% of the largest."}, "with_the_guest_on_the_face_of_the_other_material": "No value is given. That parting may be the easier one.", "notes_on_the_results": {"doubts": ["The clean Cu parts more easily within itself, so this isn't where the joint would break, and its own atoms may also gain by staying on the other face."]}}, "structure": {"about": "The lowest form at the interface, relaxed in r²SCAN, in Å, from the guest outwards. The interface is normal to z.", "cell": [[7.585, 4.379, 0.0], [-7.585, 4.379, 0.0], [0.928, 1.624, 25.148]], "atoms": "S 0.00 0.00 0.00; Cu 1.08 -1.99 -0.06; Cu -0.23 -1.22 -2.04; Cu 2.37 0.29 0.21; Cu 1.07 0.99 -1.91; Cu -1.52 -1.95 0.16; Cu -1.47 0.98 -1.94; Cu -0.95 1.42 2.04; Cu 1.05 2.48 0.18; Cu -2.79 0.29 0.22; Cu -1.54 2.54 0.00; O 0.63 2.30 2.14; Cu 2.38 -1.20 -1.99; O -2.48 0.43 2.21; O 2.61 0.48 2.26; O -1.84 -2.09 2.15; Cu -2.74 -1.19 -1.98; Cu -0.20 3.21 -1.95; Si -2.06 -0.83 3.14; O -0.67 -0.45 3.90; Cu 1.68 -3.01 2.06; Cu 3.57 -1.93 0.16; Cu 1.06 -3.40 -2.04; Cu -0.22 -4.11 0.19; Cu -1.45 -3.37 -1.96; Cu 1.08 -0.47 -4.03; Cu 3.57 0.97 -2.03; Cu -1.47 -0.47 -4.06; Cu -0.20 1.72 -4.01; O 3.22 -2.06 2.15; Si 3.00 -0.81 3.16; Cu -4.03 -1.90 -0.06; O 0.11 -3.91 2.23; Cu -3.96 0.99 -1.94; O 1.85 -1.20 4.23; Si 0.47 3.56 3.14; Cu 4.83 0.27 -0.05; Cu 4.17 1.39 2.05; Cu -0.20 -2.66 -4.07; Cu 2.32 1.70 -4.05; Si 0.45 -0.92 4.98; Cu -2.72 1.71 -4.04; Cu -5.28 0.23 -0.05; O -0.66 3.22 4.25; Cu 4.84 -1.22 -2.00; Cu 2.34 -2.66 -4.05; O -3.19 -1.20 4.24; Cu 3.60 -0.48 -4.07; Cu -2.72 -2.66 -4.05; Cu -4.00 -0.47 -4.04; Cu -5.31 -1.23 -2.01; O 4.39 -0.47 3.94; O 0.63 0.27 6.05; Cu -0.19 0.26 -6.10; O -0.02 -2.29 5.68; Cu 1.07 -1.93 -6.12; Cu 2.33 0.26 -6.13; O -2.51 2.08 5.70; O 2.53 2.08 5.70; Cu -1.46 -1.93 -6.13; Cu 1.06 2.45 -6.12; Cu -2.73 0.26 -6.12; Cu -1.46 2.45 -6.10; Si -4.59 -0.93 4.99; O -5.71 -0.49 3.89; Si 1.57 1.36 6.79; Cu 6.12 -0.47 -4.03; Cu 3.60 -1.93 -6.12; Cu -0.20 -4.12 -6.12; Si -0.96 -3.01 6.79; O -4.42 0.27 6.05; Si 5.52 -0.92 5.00; Cu -3.99 -1.93 -6.10; Cu -6.53 -0.48 -4.07; Si -3.48 1.36 6.78; Cu 4.87 0.26 -6.11; O 0.62 2.48 7.46; O -1.91 -1.90 7.47; Cu -5.25 0.26 -6.11; Cu -0.19 -1.20 -8.18; O 2.50 0.63 7.88; O -2.56 0.63 7.88; Cu 1.07 0.99 -8.18; O 3.15 -1.90 7.45; O 5.68 0.26 6.09; Cu -1.44 0.99 -8.16; Cu 2.34 -1.21 -8.19; Cu -2.72 -1.20 -8.19; Cu -0.19 3.17 -8.19; Si -2.07 -0.74 8.58; Cu 1.08 -3.39 -8.17; Cu -1.46 -3.39 -8.18; Cu 3.61 0.99 -8.16; Si 2.98 -0.74 8.58; Cu -3.99 0.99 -8.18; O -0.64 -0.48 9.28; Si 0.46 3.64 8.57; Cu 4.87 -1.20 -8.18; Cu -5.24 -1.20 -8.18; O 1.88 -1.22 9.64; O -0.65 3.17 9.64; O 1.89 3.89 9.27; O -3.18 -1.22 9.65; O 4.41 -0.49 9.28; Cu 1.07 -0.47 -10.26; Cu -1.43 -0.45 -10.24; Cu -0.20 1.69 -10.28; Si 0.45 -0.97 10.37; Cu -0.18 -2.67 -10.20; Cu 2.35 1.71 -10.20; Cu -2.71 1.71 -10.19; Cu 3.63 -0.45 -10.25; Cu 2.33 -2.68 -10.28; O 7.58 0.64 7.87; Cu -2.73 -2.68 -10.28; Cu -3.98 -0.47 -10.26; Si -2.08 3.41 10.37; Si 2.98 3.41 10.37; O -0.03 -2.29 11.17; O 0.64 0.20 11.51; O 2.50 2.09 11.17; O -2.56 2.09 11.17; Cu 6.13 -0.47 -10.26; Cu -6.48 -0.45 -10.25; O -4.42 0.20 11.51; Cu -1.51 -1.93 -12.17; Cu 1.02 2.45 -12.17; Cu 1.10 -1.97 -12.26; Cu 2.41 0.23 -12.25; Cu -2.64 0.23 -12.25; Cu -1.43 2.41 -12.26; Cu 0.82 1.94 12.54; Cu 3.55 -1.93 -12.17; O 5.69 0.20 11.51; Cu -0.12 -4.15 -12.25; Cu -3.96 -1.97 -12.26; Cu -4.24 1.94 12.54; Cu 5.87 1.94 12.54"}, "run_times": ["relaxations with the learned potential PET-MAD, which propose the guest's sites, 3 runs (108 to 138 atoms): 130 to 451 s each on 16 vCPUs (AMD EPYC, Intel Xeon).", "r²SCAN relaxation, 18 runs (108 to 139 atoms): 102 to 1,155 s each on 8 vCPUs (AMD EPYC, Intel Xeon).", "r²SCAN single point, with a search for lower electronic states, in the DFT code, 6 runs (108 to 139 atoms): 44 to 65 s each on one H200.", "r²SCAN single point, with a search for lower electronic states, in the DFT code, 11 runs (108 to 139 atoms): 626 to 1,259 s each on 16 vCPUs (AMD EPYC, Intel Xeon).", "PBEsol stresses of the perfect crystal, for its lattice, in the DFT code (1 atoms): 4 s on 16 vCPUs (AMD EPYC).", "PBEsol single point, with a search for lower electronic states, in the DFT code (108 atoms): 345 s on 16 vCPUs (AMD EPYC).", "PBEsol single point, with a search for lower electronic states, in the DFT code, 4 runs (108 to 139 atoms): 24 to 40 s each on one H200.", "RPBE stresses of the perfect crystal, for its lattice, in the DFT code (1 atoms): 5 s on 16 vCPUs (AMD EPYC).", "RPBE single point, with a search for lower electronic states, in the DFT code (108 atoms): 483 s on 16 vCPUs (AMD EPYC).", "RPBE single point, with a search for lower electronic states, in the DFT code, 6 runs (108 to 139 atoms): 30 to 50 s each on one H200.", "PBEsol single point, with a search for lower electronic states, in the DFT code, 2 runs (138 atoms): 28 to 45 s each on one H100.", "r²SCAN relaxation (138 atoms): 218 s on 16 vCPUs (AMD EPYC).", "r²SCAN relaxation, 15 runs (138 to 139 atoms): 12 to 36 s each on one H200."]}